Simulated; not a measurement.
{"formula": "LiMnInF6", "space_group": "P4_2nm", "property": "effective masses", "method": {"name": "r²SCAN+U without spin–orbit coupling or phonons, as the bare bands' conductivity masses, averaged over each edge's carriers at 300 K", "program": "The DFT code and BoltzTraP2 26.3.1"}, "notes": ["A carrier's mass is the harmonic mean over directions.", "The distance to the next band is the least at one k-point, among the states within 0.1 eV of the edge.", "A density-of-states mass is that of one band with both spins which would hold as many carriers.", "Spin–orbit coupling on its heavy atoms can change the masses markedly.", "The moments are held in their order, which a real crystal may have lost at 300 K. Another order, even of nearly the same energy, can halve or double a heavy mass.", "Values are capped at 50 mₑ. A heavier mass is only rough, and the interpolation's noise can make it far too light.", "These masses can depend strongly on the U, and with the same U two codes differed by a quarter in one of our tests. Real carriers in such a crystal may hop as small polarons, which are left out.", "The remaining notes are on the crystal's structure and ground state.", "In our tests on five chlorides and bromides, the gap in r²SCAN with a U was up to 1.5 eV too narrow. We have tested no fluoride, whose gap may be several eV too narrow.", "r²SCAN+U can choose the wrong magnetic order, or give one to a crystal that really has none."], "caution": "Some of these results are doubtful; see the notes after them.", "structure": {"cell": {"a": 4.831, "c": 9.667}, "sites": [["Li", "2a", 0, 0, 0], ["Mn", "2a", 0, 0, 0.3313], ["In", "2a", 0, 0, 0.6652], ["F", "4c", 0.1932, 0.1932, 0.832], ["F", "4c", 0.1957, 0.1957, 0.1616], ["F", "4c", 0.2001, 0.2001, 0.5018]], "relaxed_in": "r²SCAN+U (U = 1.7 eV on Mn)", "starting_structure": "a calculated one from the Alexandria database"}, "values": {"electron_mass_mₑ": 0.58, "electron_masses_by_direction_mₑ": {"in the ab plane": 0.59, "along c": 0.56}, "electron_density_of_states_mass_mₑ": 0.36, "effective_density_of_conduction_states_at_300_K_per_cm3": 5.5e+18, "conduction_bottom_at": "Γ", "distance_to_the_next_conduction_band_of_its_spin_eV": 1.29, "distance_to_the_conduction_bottom_of_the_other_spin_eV": 0.31, "hole_mass_mₑ": 4.0, "hole_masses_by_direction_mₑ": {"in the ab plane": 2.7, "along c": "over 50"}, "hole_density_of_states_mass_mₑ": 15, "effective_density_of_valence_states_at_300_K_per_cm3": 1.5e+21, "valence_top_at": "R", "distance_to_the_next_valence_band_of_its_spin_eV": 0.0, "distance_to_the_valence_top_of_the_other_spin_eV": 2.94}, "ground_state": {"method": "r²SCAN+U", "program": "dft", "energy_above_hull_meV_per_atom": 16, "magnetic_order": "ferromagnetic", "kind_of_order_is_decided_in_this_method": false}, "notes_on_the_results": {"notes": ["Holes, whose edge lies at R: 2.70 mₑ in the ab plane and 710 along c, with a harmonic mean of 4.05. Their density-of-states mass, that of one band with both spins which would hold as many carriers as all their valleys do, is 15.0 mₑ. Two bands of one spin meet at the edge, to within 5 meV. The other spin's edge lies about 2.94 eV lower.", "The remaining notes are on the crystal's structure and ground state.", "The crystal lies 16 meV per atom above another structure of this formula, one from OQMD in space group P321.", "The magnetic order is undecided, since the lowest states are too close to rank with confidence.", "The gap depends on the order: in r²SCAN+U and on the same k-points, another state, with opposed spins and no net moment, has a gap that is 0.25 eV wider."], "on_the_method": {"known_error": "We have no test on magnets or on bands as narrow as its holes', whose masses depend strongly on the functional and the U, and whose real carriers often hop as small polarons."}}, "run_times": {"this_property": ["r²SCAN+U single point with band energies, 7 runs (18 atoms, 192 k-points, spin-polarised): from 11 s (bands at 1 k-point) to 59 s (bands at 251 k-points) on 16 vCPUs, summing to 4.0 min.", "BoltzTraP2, band interpolation and Boltzmann transport (18 atoms, 6 bands, 523 irreducible k-points): 11 s on 4 vCPUs (AMD EPYC).", "Together these used 64 vCPU-minutes."]}}